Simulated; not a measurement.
{"formula": "Zr3Cu4Sn6", "space_group": "I4/mmm", "property": "relaxed structure and formation energy", "method": {"name": "r²SCAN", "program": "dft", "known_error": "On alloys and other crystals with few anions or none in our tests, it missed measured formation enthalpies by 0.05 eV per atom and volumes by 1.5% on average. Its competing phases and elements may have used any of our builds. Put on one zero, their energies agreed within 0.13 meV per atom in nine of ten, but about one magnetic run in fifty ended in another state."}, "notes": ["A learned potential took the relaxation's first steps, and DFT finished it. No distortion of lower symmetry was looked for, except any that an order of spins or orbitals brings, so the crystal may be unstable against one.", "The values with spin–orbit coupling rest on a further run, with no atom moved. All the others leave it out.", "The hull is built from a list of measured and predicted phases of these elements, in the same method. Most of those were relaxed by a learned potential and then loosely by DFT, which in a few left the potential's cell as it was.", "In our tests the cohesive energies of 22 transition metals missed by 0.4 eV per atom on average, and a compound carries its elements' errors in proportion.", "The states at the Fermi level are averaged over about 0.1 eV.", "A label such as Zr1 counts that element's sites, in the structure's order.", "The formation energy is relative to ω-Zr (lower in r²SCAN than its usual form), fcc Cu and grey Sn.", "Our list of phases has no other structure of this formula, so none was compared.", "r²SCAN puts grey tin, the reference for Sn, about 0.1 eV per atom too far below white tin, the metal (against the real difference in Mehl et al., arXiv:2010.07168). So a metal's formation energy can be about 0.1 eV too high for each Sn atom, as our fit to measured intermetallics also finds, with a wide scatter. That changes its energy above the hull only where elemental Sn is a competing phase."], "structure": {"cell": {"a": 4.111, "c": 30.119}, "sites": [["Zr", "2a", 0, 0, 0], ["Zr", "4e", 0, 0, 0.3275], ["Cu", "8g", 0, 0.5, 0.0947], ["Sn", "4d", 0, 0.5, 0.25], ["Sn", "4e", 0, 0, 0.1491], ["Sn", "4e", 0, 0, 0.4544]], "relaxed_in": "r²SCAN", "before_relaxation": {"source": "a guess, made by putting other elements into another crystal's structure, and relaxing or resizing it with learned potentials", "space_group": "I4/mmm", "cell": {"a": 4.086, "c": 30.453}, "sites": [["Zr", "2a", 0, 0, 0], ["Zr", "4e", 0, 0, 0.3275], ["Cu", "8g", 0, 0.5, 0.0946], ["Sn", "4d", 0, 0.5, 0.25], ["Sn", "4e", 0, 0, 0.1493], ["Sn", "4e", 0, 0, 0.4551]]}}, "values": {"formation_energy_eV_per_atom": -0.228, "energy_above_hull_meV_per_atom": 78, "cohesive_energy_eV_per_atom": 4.24, "band_gap_eV": 0.0, "states_at_fermi_level_per_eV_per_atom": 0.26, "unenhanced_sommerfeld_coefficient_mJ_per_K2_per_mol_of_atoms": 0.62, "density_g_per_cm3": 8.09, "volume_Å3_per_atom": 19.58, "magnetic_order": "none", "formation_energy_with_spin_orbit_eV_per_atom": -0.228, "band_gap_with_spin_orbit_eV": 0.0, "states_at_fermi_level_with_spin_orbit_per_eV_per_atom": 0.27, "dimensions_of_bonding": 3, "is_polar": false, "nearest_neighbours_Å": {"Cu–Sn": 2.53, "Sn–Sn": 2.75, "Zr–Sn": 2.99}, "neighbours": {"Zr1": "8 Sn at 3.21 Å and 8 Cu at 3.52 Å", "Zr2": "8 Sn (4 at 2.99 and 4 at 3.11 Å) and 4 Cu at 3.12 Å [distorted cuboctahedron]", "Cu": "4 Sn (2 at 2.53 and 2 at 2.63 Å), 4 Cu at 2.91 Å and 4 Zr (2 at 3.12 and 2 at 3.52 Å) [distorted cuboctahedron]", "Sn1": "4 Sn at 2.91 Å and 4 Zr at 3.11 Å", "Sn2": "4 Cu at 2.63 Å and 4 Zr at 2.99 Å", "Sn3": "4 Cu at 2.53 Å, 1 Sn at 2.75 Å and 4 Zr at 3.21 Å"}, "lowest_mixture_of_other_formulas": [{"formula": "ZrCuSn2", "space_group": "P4/nmm", "share_of_atoms": 0.923, "formation_energy_eV_per_atom": -0.331, "structure_is_by_analogy": true}, {"formula": "Cu", "share_of_atoms": 0.077}], "energy_above_that_mixture_meV_per_atom": 78}, "notes_on_the_results": {"notes": ["The relaxed crystal is itself among the listed phases, one built by analogy.", "No lower state came from starting with parallel or opposed spins."]}, "run_times": {"relaxation_and_ground_state": ["The learned potential PET-MAD, first guess at the structure, which DFT may not use (13 atoms): 14 s on 4 vCPUs (Intel Xeon).", "r²SCAN single point, 7 runs (13 atoms): from 10 s (144 k-points, light settings) to 25 s (400 k-points) on 4 vCPUs (Intel Xeon), summing to 2.2 min.", "r²SCAN single point, 3 runs (26 atoms, spin-polarised, light settings): from 19 s (72 k-points) to 53 s (100 k-points) on 16 vCPUs (Intel Xeon), summing to 93 s.", "r²SCAN relaxation (13 atoms, 243 k-points, 5 steps): 16 s on 16 vCPUs (Intel Xeon).", "r²SCAN single point with band energies (13 atoms, 200 k-points, bands at 106 k-points): 8 s on 16 vCPUs (AMD EPYC).", "r²SCAN single point with density of states (13 atoms, 81 k-points, 648-point k-mesh for the density of states): 13 s on 16 vCPUs (Intel Xeon).", "r²SCAN+SOC single point with density of states (13 atoms, 81 k-points, 648-point k-mesh for the density of states): 19 s on 16 vCPUs (AMD EPYC).", "Together these used 49 vCPU-minutes."]}}